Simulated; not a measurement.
{"material": "amorphous Si₄₂Al₄₀Zr₁₈ oxide", "nominal_atomic_percent": {"Al": 14.29, "O": 64.29, "Si": 15.0, "Zr": 6.43}, "how_its_cells_were_made": "The learned potential PET-MAD-S 1.6 cooled 6 melts of about 98 atoms (starting temperature 3800 to 4300 K) at 83 to 95 K/ps, with its pressure corrected to DFT's, to 45% of their starting temperature, and then to 300 K in a few ps. VASP, in r²SCAN+rVV10 without spin, then relaxed each glass's atoms and volume at 0 K. Springs kept the hot anions from pairing. So fast a quench leaves more disorder than a real glass has, and the composition may really crystallise or unmix.", "cell": "Number 2 of 6. One cell's values scatter about the glass's.", "atoms_in_the_cell": {"Al": 14, "O": 65, "Si": 15, "Zr": 7}, "structure": {"method": "A learned potential's quench, last relaxed in r²SCAN+rVV10 by our DFT code.", "cubic_cell_side_angstrom": 10.99, "positions_angstrom": {"Al": [[8.83, 7.14, 8.09], [7.93, 0.33, 9.78], [10.42, 3.65, 4.39], [5.52, 4.1, 7.07], [10.11, 9.41, 8.51], [5.44, 8.27, 5.36], [9.91, 6.2, 5.23], [10.02, 0.33, 4.39], [3.21, 10.51, 0.29], [2.44, 6.75, 0.41], [10.48, 2.78, 1.43], [2.45, 0.26, 3.27], [10.21, 4.4, 7.63], [8.66, 9.66, 1.52]], "O": [[8.75, 7.84, 1.46], [4.91, 9.85, 5.73], [3.53, 3.16, 9.75], [5.12, 8.05, 3.54], [9.79, 6.04, 7.02], [10.91, 0.72, 5.9], [0.61, 4.58, 8.71], [6.07, 6.95, 0.75], [1.83, 10.56, 1.45], [4.53, 0.84, 0.09], [8.77, 4.0, 8.44], [6.45, 2.79, 8.07], [0.23, 5.36, 4.39], [0.8, 6.84, 1.68], [10.71, 3.35, 6.22], [7.17, 8.17, 5.48], [2.68, 4.67, 2.79], [10.55, 9.58, 0.74], [3.41, 0.98, 5.09], [6.62, 4.81, 5.98], [9.82, 7.9, 9.36], [7.03, 3.26, 3.84], [1.78, 5.13, 10.85], [0.11, 3.09, 10.81], [8.95, 4.74, 4.76], [2.06, 3.14, 4.76], [7.27, 6.91, 8.7], [7.61, 10.44, 0.25], [3.0, 9.63, 3.61], [10.81, 1.93, 8.35], [0.68, 0.25, 3.45], [3.15, 7.41, 1.98], [9.65, 10.5, 2.72], [10.13, 5.55, 10.78], [8.05, 2.03, 10.1], [8.99, 3.47, 1.97], [6.91, 0.15, 8.41], [5.3, 0.41, 3.52], [4.94, 5.11, 8.35], [2.28, 0.88, 10.09], [2.16, 7.25, 5.09], [2.5, 5.65, 7.19], [3.8, 6.39, 10.24], [6.83, 4.38, 10.21], [3.25, 9.44, 9.91], [2.36, 8.16, 7.68], [7.48, 1.34, 2.15], [1.96, 2.06, 7.05], [9.4, 2.07, 4.03], [9.6, 7.8, 4.75], [10.72, 1.08, 1.01], [9.14, 8.72, 7.16], [5.87, 1.19, 6.12], [0.48, 3.23, 2.84], [4.48, 7.19, 6.29], [0.8, 9.9, 8.84], [7.1, 9.5, 2.47], [4.4, 9.66, 1.43], [8.77, 10.36, 5.14], [4.18, 3.28, 6.37], [6.98, 5.87, 3.55], [1.41, 7.74, 10.26], [9.54, 10.81, 9.34], [4.45, 1.1, 8.41], [2.8, 1.87, 2.56]], "Si": [[7.3, 4.68, 4.57], [5.93, 1.2, 7.74], [0.34, 4.62, 10.31], [2.03, 8.8, 9.13], [3.89, 8.7, 2.67], [3.76, 1.59, 9.8], [2.99, 2.39, 5.86], [8.62, 8.84, 5.55], [2.13, 3.2, 3.13], [8.15, 2.51, 2.97], [2.91, 7.08, 6.55], [4.96, 0.29, 5.09], [7.6, 3.33, 9.29], [0.35, 1.9, 6.83], [0.16, 10.7, 1.89]], "Zr": [[6.88, 7.44, 2.38], [2.99, 4.95, 8.99], [0.25, 0.9, 9.94], [1.75, 6.32, 3.41], [6.06, 0.07, 1.7], [10.41, 7.48, 0.34], [5.95, 6.13, 9.89]]}}, "density": {"method": "The volume that VASP's r²SCAN+rVV10 gave after the learned potential's quench.", "known_error": "It was 4% from the measured density (root mean square) in 45 oxide glasses and dense films.", "g_per_cm3": 3.1}, "thermal_conductivity": {"method": "Calculated by the harmonic theory of Allen and Feldman, in r²SCAN+rVV10 without spin, by our plane-wave PAW DFT code. That relaxed the cell's atoms again at its volume, to 0.003 eV/Å, and found its force constants by perturbation theory, at 500 eV and Γ. They were interpolated to 4×4×4 wavevectors, with the long-ranged forces of the Born charges. A mode's diffusivity sums its couplings to the others by the heat flux, and we gave that sum's delta function a Gaussian's standard deviation of 1.4 meV, which is four spacings of the lower half of the modes. The modes have Bose–Einstein statistics, and the structure is frozen at every temperature. Anharmonicity, the long free paths of sound waves, any electrons' heat and a film's interfaces are left out.", "known_error": "It usually reads low, and it failed its check on films. For about 55 bulk oxide glasses at room temperature, it gave a median 0.8 of the measured value, and 0.65 to 1.1 for eight in ten. About a quarter of those were measured as diffusivities, which we multiplied by our own heat capacities. For 19 oxide and nitride films the median was 0.8 too, but that range was 0.5 to 1.6, and it predicted the changes between one laboratory's films no better than assuming none. In–Zn and In–Ga–Zn oxides read 0.45 to 0.75, and no oxide of Hf or Zr could be checked. Other temperatures are nearly unchecked, and the cold values can be much lower still, as Si₃N₄'s was at 100 K.", "at_300_k_w_per_m_k": 0.875, "along_x_y_and_z_at_300_k_w_per_m_k": [0.868, 0.834, 0.921], "by_temperature_w_per_m_k": {"100 K": 0.418, "150 K": 0.593, "200 K": 0.717, "250 K": 0.807, "300 K": 0.875, "400 K": 0.965, "500 K": 1.02, "600 K": 1.05}}, "dielectric_response": {"method": "Perturbation theory in r²SCAN+rVV10 by our DFT code, on a shifted 2×2×2 mesh, with the ions' part from the harmonic modes at Γ. One soft mode can dominate that part in a cell.", "known_error": "These weren't themselves checked against measurements. In 356 oxide cells both constants were a median 2% above those of a method in VASP, whose static constant erred by about 25% against measured oxides. That one was 1.6 to 1.8 times too high for five of nine films with much La or Zr, and only 0.4 to 0.6 of the four highest measured constants, those of Nb₂O₅, SrTa₂O₆, LaLuO₃ and a bismuth borate.", "electronic_dielectric_constant": 2.77, "static_dielectric_constant": 7.39, "mean_born_charges_e": {"Al": 2.81, "O": -1.87, "Si": 3.31, "Zr": 4.62}}, "run_times": ["r²SCAN+rVV10 relaxation, perturbation theory with a field and Allen–Feldman sums in our DFT code (101 atoms): 404 s on 16 vCPUs (AMD EPYC)."]}